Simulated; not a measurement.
{"formula": "SnS", "space_group": "Cmc2_1", "property": "Seebeck coefficient against doping and temperature", "of": {"carriers": "holes"}, "method": {"name": "Boltzmann equation at a constant relaxation time, on HSE06's bands with spin–orbit coupling, as our own script fitted them to its levels and r²SCAN's", "program": "The DFT code and BoltzTraP2 26.3.1", "known_error": "In our only tests with gaps over 1 eV in r²SCAN, on three oxides and TiCoSb, whose gaps reach 2.2 eV, it fell short of all 14 measured coefficients, typically by a third."}, "notes": ["BoltzTraP2 interpolated the bands from 554 k-points that symmetry leaves distinct, and misses further points near the edges by about 1 meV.", "Each mass is that of one parabolic band with as many holes and the same conductivity or Seebeck coefficient.", "The values without an axis are for grains of all orientations side by side.", "While one sign of carrier conducts, the coefficient depends on how the relaxation time changes with energy, and not on its length. The second set of values has scattering in proportion to the density of states, which in doped crystals missed measurements by more, nearly always falling short, and sometimes had the wrong sign.", "Doping only moves the Fermi level in the static crystal's bands, which is crude at 10²¹ per cm³. Phonon drag and polarons are left out, and whether the crystal can be so doped or so heated isn't calculated.", "The remaining notes are on the crystal's structure and ground state.", "A real form can lie above another if it is made at high pressure or temperature. DFT can also misrank two forms, as r²SCAN puts rutile above anatase, and hcp Co above bcc."], "caution": "The crystal's structure or ground state is in some doubt; see the notes after the results.", "values": {"net_doping_per_cm3": [1e+18, 1e+19, 1e+20, 1e+21], "seebeck_coefficient_microvolt_per_K": {"300 K": [425, 233, 86, 44], "600 K": [534, 338, 170, 84], "900 K": [619, 422, 242, 120]}, "seebeck_coefficient_with_scattering_by_density_of_states_microvolt_per_K": {"300 K": [371, 183, 36, -15], "600 K": [458, 262, 86, -10], "900 K": [518, 321, 135, 7]}, "seebeck_coefficient_by_axis_microvolt_per_K": {"a": {"300 K": [441, 249, 100, 50], "600 K": [559, 364, 193, 96], "900 K": [648, 451, 268, 136]}, "b": {"300 K": [428, 236, 86, 47], "600 K": [536, 340, 171, 98], "900 K": [624, 429, 249, 137]}, "c": {"300 K": [420, 227, 80, 39], "600 K": [524, 329, 161, 73], "900 K": [605, 409, 228, 106]}}, "conductivity_over_relaxation_time_1e18_per_ohm_m_s": {"300 K": [0.091, 0.9, 7.9, 54], "600 K": [0.08, 0.79, 7.2, 49], "900 K": [0.067, 0.66, 6.2, 44]}, "conductivity_over_relaxation_time_by_axis_1e18_per_ohm_m_s": {"a": {"300 K": [0.048, 0.49, 5.1, 47], "600 K": [0.05, 0.5, 5.0, 43], "900 K": [0.047, 0.47, 4.6, 39]}, "b": {"300 K": [0.046, 0.46, 4.2, 27], "600 K": [0.041, 0.41, 3.8, 26], "900 K": [0.035, 0.35, 3.3, 24]}, "c": {"300 K": [0.18, 1.7, 14, 87], "600 K": [0.15, 1.5, 13, 78], "900 K": [0.12, 1.2, 11, 68]}}, "undoped_seebeck_coefficient_microvolt_per_K": {"900 K": -191}, "undoped_seebeck_coefficient_with_scattering_by_density_of_states_microvolt_per_K": {"900 K": -350}, "undoped_seebeck_coefficient_by_axis_microvolt_per_K": {"a": {"900 K": -40}, "b": {"900 K": -658}, "c": {"900 K": 305}}, "undoped_conductivity_over_relaxation_time_1e18_per_ohm_m_s": {"900 K": 0.0014}, "undoped_conductivity_over_relaxation_time_by_axis_1e18_per_ohm_m_s": {"a": {"900 K": 0.00083}, "b": {"900 K": 0.0019}, "c": {"900 K": 0.0015}}, "undoped_carriers_of_each_sign_per_cm3": {"900 K": 8500000000000000.0}, "fermi_level_below_the_valence_band_top_eV": {"300 K": [-0.06, 0.0, 0.12, 0.35], "600 K": [-0.19, -0.07, 0.09, 0.33], "900 K": [-0.35, -0.17, 0.03, 0.29]}, "conductivity_mass_in_electron_masses": {"300 K": [0.31, 0.31, 0.36, 0.52], "600 K": [0.35, 0.36, 0.39, 0.57], "900 K": [0.42, 0.43, 0.46, 0.64]}, "seebeck_mass_in_electron_masses": {"300 K": [0.59, 0.59, 0.65, 1.5], "600 K": [0.68, 0.69, 0.79, 1.5], "900 K": [0.88, 0.89, 0.98, 1.5]}, "highest_power_factor_over_relaxation_time_1e10_W_per_m_K2_s": {"300 K": 10, "600 K": 35, "900 K": 63}, "doping_at_that_power_factor_per_cm3": {"300 K": 1e+21, "600 K": 1e+21, "900 K": 1e+21}, "seebeck_coefficient_at_that_power_factor_microvolt_per_K": {"300 K": 44, "600 K": 84, "900 K": 120}, "with_a_coefficient_of_at_least_100_microvolt_per_K": {"highest_power_factor_over_relaxation_time_1e10_W_per_m_K2_s": {"300 K": 6.0, "600 K": 32}, "doping_at_that_power_factor_per_cm3": {"300 K": 4e+19, "600 K": 6e+20}, "seebeck_coefficient_at_that_power_factor_microvolt_per_K": {"300 K": 135, "600 K": 100}}, "gap_of_these_bands_eV": 1.39}, "structure": {"cell": {"a": 3.977, "b": 11.472, "c": 4.328}, "sites": [["Sn", "4a", 0, 0.1212, 0], ["S", "4a", 0, 0.3451, 0.103]], "relaxed_in": "r²SCAN+rVV10", "starting_structure": "a calculated one from the Alexandria database"}, "ground_state": {"method": "r²SCAN+rVV10", "program": "dft", "energy_above_hull_meV_per_atom": 7, "magnetic_order": "none"}, "notes_on_the_results": {"notes": ["The bands are r²SCAN's, corrected by a fit to HSE06's own levels at 70 k-points. Near the edges the fit misses a point that is left out of it by about 4 meV, on average.", "The bands have a gap of 1.39 eV, against a gap of 1.10 eV in r²SCAN with spin–orbit coupling.", "Within 0.3 eV of their top, the valence bands have maxima at a point near k = (0, 1, 0.31) (2 valleys) and at a point near k = (0.43, 0.99, 0) (2 valleys, 0.16 eV lower). Here k is in the reciprocal axes of the conventional cell. Valleys with a barrier of under 15 meV between them count as one.", "The undoped values hang on the gap, and the coefficient above all on the assumption that electrons and holes have the same relaxation time. At 900 K they hold only for a perfect crystal, since a real one's defects can outnumber so few carriers. At 300 and 600 K the gap is too wide for the sums to give them.", "The highest power factor is sought among the dopings of 10¹⁷ to 10²¹ per cm³ that give the coefficient the carriers' own sign, and leave the Fermi level within 0.5 eV of the gap. At 300, 600 and 900 K it is still rising at one of those limits. At 300 and 600 K its coefficient is under 100 μV/K in size, so the carriers' own conduction of heat would leave a poor thermoelectric.", "The remaining notes are on the crystal's structure and ground state.", "The crystal lies 7 meV per atom above another structure of this formula, a measured one (COD 8104281) in space group Pnma.", "At its size, the gap in r²SCAN+rVV10 is typically 20 to 40% too narrow, by our tests, and can be under half the real one."]}, "run_times": {"this_property": ["r²SCAN single point, 2 runs (4 atoms): 6 s (120 k-points) and 11 s (420 k-points) on 4 vCPUs (AMD EPYC).", "r²SCAN single point with band energies, 4 runs (4 atoms, 120 k-points): from 6 s (bands at 37 k-points) to 11 s (bands at 120 k-points) on 4 vCPUs (AMD EPYC), summing to 30 s.", "r²SCAN+SOC single point with band energies, 4 runs (4 atoms, 120 k-points): from 11 s (bands at 80 k-points) to 13 s (bands at 98 k-points) on 16 vCPUs (Intel Xeon), summing to 49 s.", "r²SCAN+SOC single point with band energies, 4 runs (4 atoms, 120 k-points): from 9 s (bands at 4 k-points) to 12 s (bands at 22 k-points) on 4 vCPUs (Intel Xeon), summing to 41 s.", "Gaussian-process model of a hybrid's correction to the bands, 3 runs: 2 to 3 s each on 4 vCPUs (Intel Xeon), summing to 7 s.", "HSE06+SOC single point with band energies, 2 runs (4 atoms, 72 k-points, light settings): 29 s (bands at 20 k-points) and 90 s (bands at 28 k-points) on 16 vCPUs.", "BoltzTraP2, band interpolation and Boltzmann transport (4 atoms, 10 bands, 554 irreducible k-points): 44 s on 4 vCPUs (Intel Xeon).", "BoltzTraP2, band interpolation and search for valleys (4 atoms, 10 bands, 554 irreducible k-points): 35 s on 4 vCPUs (Intel Xeon).", "Together these used 56 vCPU-minutes."]}}